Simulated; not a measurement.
{"formula": "Cs2NaScF6", "space_group": "Fm-3m", "property": "doping limits", "method": {"name": "r²SCAN supercells of the charged native defects, at one k-point, corrected for their size, and set against HSE06's band edges", "program": "VASP 6.6.1, with our DFT code for the band edges and the permittivity, and pydefect 0.10.1 for the correction", "known_error": "Where two crystals' limits differed by 0.75 eV or more, the one with the lower value had reached the higher measured carrier density in 26 of 26 p-type pairs, mostly against three oxides, and 36 of 47 n-type ones, and in wide gaps the limits can be too hopeful by 0.7 eV or more."}, "notes": ["A limit is the Fermi level at which the first of these native defects costs nothing, and says nothing of whether a dopant dissolves or is shallow. The growth may be as rich in F as the element is at 0 K, and isn't limited by the hot gas.", "The remaining notes are on the crystal's structure and ground state.", "The gap of a halide in r²SCAN is typically 25 to 35% too narrow, by our tests."], "caution": "Some of these results are doubtful; see the notes after them.", "structure": {"cell": {"a": 8.823}, "sites": [["Cs", "8c", 0.25, 0.25, 0.25], ["Na", "4a", 0, 0, 0], ["Sc", "4b", 0.5, 0.5, 0.5], ["F", "24e", 0.2697, 0, 0]], "relaxed_in": "r²SCAN", "starting_structure": "a calculated one from the Materials Project"}, "values": {"host_band_gap_eV": 9.44, "p_type_limit_above_valence_band_eV": 0.48, "n_type_limit_below_conduction_band_eV": 0.9, "growth_for_these_limits": "the best for each doping", "are_only_lower_bounds": true}, "ground_state": {"method": "r²SCAN", "program": "our DFT code", "energy_above_hull_meV_per_atom": 0, "magnetic_order": "none"}, "notes_on_the_results": {"notes": ["The limits are from vacancies of Cs, Na, Sc and F; the vacancy of a whole ScF₆ ion; interstitial Cs, Na, Sc and F; the antisites F on Cs, F on Na, F on Sc, Cs on F, Na on F, Sc on F, Sc on Cs, Sc on Na and Na on Sc. Net charges are in brackets, with any spin. With its electrons paired, each is taken at its usual charges, or, if it has none, at growing charges of both signs, up to one that is too great for it, and beyond 4 only as far as its ions' full charges lead. Unpaired electrons are tried where one of those states has a level for them. A listed state needn't be the defect's stable one anywhere in the gap, and at a high charge may include carriers that the host traps beside it. No molecular ion was calculated as an interstitial. The supercell has 60 atoms, and its images lie 10.8 Å apart. There, at one mean-value k-point, away from Γ, VASP relaxed 80 defect structures with PBEsol, and then, with r²SCAN, each defect's best at each charge that it held. A relaxation stops, often at its first step in the second functional, once it is predicted to gain under 4 meV more in the first or 8 meV in the second, and that gain is counted. One that runs out of steps may have up to 50 meV left. The size correction (after Kumagai and Oba) uses a static permittivity of 7.0.", "Aligned by the mean electrostatic potential, HSE06's valence-band top lies 1.02 eV below r²SCAN's, and its conduction-band bottom 0.71 eV above r²SCAN's, whose gap is 7.72 eV with the supercell's settings. The chemical potentials are bounded by the crystal's competing phases, calculated in our DFT code with r²SCAN at 0 K. Any lower form of its own formula is ignored.", "p-type limit: 0.48 eV, counted from the valence-band top into the gap. With the Fermi level there, Sc on Na (2+) and the ScF₆ vacancy (3+) cost nothing. This is in the growth that favours p-type doping most, with chemical potentials, counted from the elements at 0 K, of −5.80 eV for Cs, −5.73 eV for Na, −17.48 eV for Sc and −0.17 eV for F, in equilibrium with solid NaF from the Materials Project and solid CsF₃ from our own calculations. The limit depends on how stable solid CsF₃ really is, for which only a predicted structure was used.", "In that growth, with the Fermi level at the valence-band top, the formation energies, in the order in which the donors would pin it, are −0.95 eV for Sc on Na (2+), −1.43 eV for the ScF₆ vacancy (3+), −0.17 eV for the F vacancy (+), −0.17 eV for interstitial F (+), 0.31 eV for interstitial Na (+), 1.02 eV for Na on F (2+), 1.31 eV for Sc on Cs (2+), 1.60 eV for Cs on F (2+), 4.05 eV for Sc on F (4+), 3.05 eV for interstitial Sc (3+), 2.10 eV for interstitial Cs (2+, spin 1/2), 4.26 eV for the ScF₆ vacancy (2+, spin 1/2), 8.96 eV for Sc on F (3+, spin 1/2), 3.19 eV for interstitial Cs (+), 8.37 eV for interstitial Sc (2+, spin 1/2), 6.08 eV for Sc on Na (+, spin 1/2), 6.94 eV for Na on F (+, spin 1/2), 14.54 eV for Sc on F (2+), 7.66 eV for Sc on Cs (+, spin 1/2) and 21.34 eV for Sc on F (+, spin 1/2). Sc on Na (2+) has 6 F at 2.08 Å, where Na had 6 F at 2.38 Å.", "n-type limit: 0.90 eV, counted from the conduction-band bottom into the gap. With the Fermi level there, the Na vacancy (−) costs nothing. This is in the growth that favours n-type doping most, with chemical potentials, counted from the elements at 0 K, of 0.00 eV for Cs, 0.00 eV for Na, 0.00 eV for Sc and −5.98 eV for F, in equilibrium with elemental Cs, elemental Na and elemental Sc.", "In that growth, with the Fermi level at the conduction-band bottom, the formation energies, in the order in which the acceptors would pin it, are −0.90 eV for the Na vacancy (−), −1.40 eV for Na on Sc (2−), −0.61 eV for the Cs vacancy (−), −0.07 eV for F on Cs (2−), −0.10 eV for the Sc vacancy (3−), 0.13 eV for the F vacancy (−), 0.48 eV for interstitial F (−), 1.12 eV for F on Na (2−), 3.56 eV for F on Sc (4−), 6.45 eV for F on Sc (3−, spin 1/2), 4.86 eV for Sc on F (2−), 5.61 eV for the Sc vacancy (2−, spin 1/2), 4.82 eV for Sc on F (−, spin 1/2), 5.19 eV for Na on Sc (−, spin 1/2), 11.53 eV for F on Sc (2−), 5.86 eV for F on Na (−, spin 1/2) and 5.94 eV for F on Cs (−, spin 1/2). Where a defect costs more at a greater charge, by these energies it never takes that charge with the Fermi level in the gap. For a lower form of F on Na (2−) and a lower form of F on Sc (4−) there is only a rough estimate from PBEsol, by which each would pin the Fermi level later. Around the Na vacancy (−), its 6 nearest F (at first 2.38 Å away) move about 0.15 Å outwards.", "HSE06 often falls short in a gap this wide. DD-RSH-CAM, a hybrid whose exact exchange follows the crystal's screening in r²SCAN, puts the band edges 13.3 eV apart, by our DFT code and without spin–orbit coupling. With its edges in place of HSE06's, the same defects would give a p-type limit of 3.17 eV and an n-type limit of 2.03 eV. That can't be trusted across so large a difference, but the limits from HSE06 are probably too hopeful.", "F on Cs (2+), F on Cs (+), F on Na (2+), F on Na (+), F on Sc (2+), F on Sc (+), Cs on F (4+), Cs on F (3+), Na on F (4+) and Na on F (3+) are left out, since each doesn't hold that charge here, and takes electrons from the valence band or from distant atoms. Cs on F (2−), Sc on F (4−) and Sc on F (3−) are left out, since each doesn't hold that charge here, and gives electrons to the conduction band or to distant atoms. Cs on F (+), F on Cs (4−), F on Na (4−), F on Sc (−), Cs on F (−), Na on F (2−) and Na on F (4−) are left out, since each gave no energy, so a limit may in truth lie deeper in the gap. Whether a defect holds a charge was tested only in PBEsol or r²SCAN, so a state that is left out might be held with the Fermi level between r²SCAN's band edge and HSE06's. The p-type limit lies beyond r²SCAN's own band edge, so such a state could pin the Fermi level sooner.", "A self-trapped hole in the perfect crystal, which isn't counted here, costs nothing with the Fermi level 1.57 eV above the valence-band top, so by this method it pins the Fermi level there first.", "A self-trapped electron in the perfect crystal, which isn't counted here, costs nothing with the Fermi level 1.62 eV below the conduction-band bottom, so by this method it pins the Fermi level there first."]}, "run_times": {"this_property": ["Our DFT code, r²SCAN single point (10 atoms, 4×4×4 k-mesh): 4 s on 4 vCPUs (AMD EPYC).", "Our DFT code, HSE06 single point with band energies (10 atoms, 3×3×3 k-mesh, bands at 3 k-points): 15 s on 16 vCPUs (AMD EPYC).", "Our DFT code, r²SCAN single point with band energies (10 atoms, 5×5×5 k-mesh, bands at 4 k-points): 4 s on 4 vCPUs (AMD EPYC).", "Our DFT code, r²SCAN DFPT Γ-point phonons, permittivity and Born charges with their ground state (10 atoms, 4×4×4 k-mesh, further k-points of its own for the field's response): 33 s on 4 vCPUs (AMD EPYC).", "pydefect, finite-size charge corrections, 107 runs: 2 to 4 s each on 4 vCPUs, summing to 3.8 min.", "Our DFT code, r²SCAN DFPT permittivity and Born charges with their ground state (10 atoms, 4×4×4 k-mesh, further k-points of its own for the field's response): 14 s on 4 vCPUs (AMD EPYC).", "Our DFT code, RPA@r²SCAN dielectric matrix at one q-point with its ground state (10 atoms, 4 k-points, 716 empty bands, 150 eV screening cutoff): 5 s on 16 vCPUs (AMD EPYC).", "Our DFT code, DD-RSH-CAM single point (10 atoms, 3×3×3 k-mesh): 19 s on 16 vCPUs (Intel Xeon).", "Our DFT code, DD-RSH-CAM's screened stand-in single point with band energies (10 atoms, 3×3×3 k-mesh, bands at 3 k-points): 15 s on 16 vCPUs (AMD EPYC).", "Its runs, timed or not, include those on the perfect crystal, and any on an element, but not those behind its hull of competing phases."]}}